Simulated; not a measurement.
{"formula": "C9H12O3", "space_group": "P-1", "property": "refractive index and optical absorption", "method": {"name": "r²SCAN+rVV10 by independent particles, moved to HSE06's gap, without excitons, local fields, phonons or spin–orbit coupling", "program": "dft", "known_error": "In our tests on three crystals of molecules or rare-gas atoms the refractive index was 6 to 9% too high, partly because their relaxed cells are denser than the measured ones."}, "notes": ["Local fields, which are strong in a molecule or a molecular ion, would lower the index most along its bonds, and can halve the birefringence, though they hardly changed a carbonate's.", "The onsets rest on HSE06's gap, which is too narrow in such crystals, and leave out excitons, which lower a real edge and so take back much of that error, or reverse it. In our two tests, that gap lay 0.3 and 0.4 eV above the measured edge of absorption.", "Coordinates of k are in the reciprocal axes of the conventional cell.", "The remaining notes are on the crystal's structure and ground state.", "In a crystal of molecules, the gap in r²SCAN+rVV10 was typically 35 to 45% narrower than by G₀W₀ in our tests."], "values": {"refractive_index_at_long_wavelengths": 1.61, "electronic_permittivity": 2.58, "refractive_index_at_589_nm": 1.62, "refractive_index_at_589_nm_by_polarisation": {"nearly perpendicular to the ac plane": 1.55, "at 48° from c": 1.61, "at 39° from a": 1.69}, "birefringence_at_long_wavelengths": 0.134, "birefringence_at_589_nm": 0.141, "abbe_number": 60, "onset_of_direct_absorption_at_1_per_μm_eV": 5.46, "onset_above_band_gap_eV": 0.31, "onset_of_direct_absorption_at_10_per_μm_eV": 6.22, "direct_absorption_at_589_nm_per_μm": 0, "efficiency_of_an_ideal_solar_cell_0.5_μm_thick_by_direct_absorption_percent": 0.0}, "structure": {"cell": {"a": 6.727, "b": 7.528, "c": 8.478, "alpha": 107.63, "beta": 99.35, "gamma": 96.89}, "sites": [["C", "2i", 0.0343, 0.1997, 0.2482], ["C", "2i", 0.1516, 0.7467, 1.0144], ["C", "2i", 0.157, 0.859, 0.8924], ["C", "2i", 0.2436, 0.8103, 0.6207], ["C", "2i", 0.3075, 0.6179, 0.9856], ["C", "2i", 0.3048, 0.6689, 0.4766], ["C", "2i", 0.2899, 1.011, 0.6167], ["C", "2i", 0.3243, 0.7994, 0.7965], ["C", "2i", 0.336, 0.6, 0.8066], ["H", "2i", 0.1699, 1.01, 0.9613], ["H", "2i", 0.2592, 0.4858, 1.008], ["H", "2i", 0.2092, 0.4958, 0.7151], ["H", "2i", 0.2333, 0.6804, 0.3557], ["H", "2i", 0.2206, 0.0184, 0.4937], ["H", "2i", 0.2609, 0.5244, 0.4749], ["H", "2i", 0.2308, 0.1098, 0.7137], ["H", "2i", 0.4494, 0.6932, 0.0786], ["H", "2i", 0.4712, 0.6991, 0.493], ["H", "2i", 0.4555, 0.0547, 0.6384], ["H", "2i", 0.4732, 0.8915, 0.8528], ["H", "2i", 0.4791, 0.5567, 0.78], ["O", "2i", 0.018, 0.762, 0.6009], ["O", "2i", 0.0413, 0.7603, 0.1153], ["O", "2i", 0.2105, 0.2137, 0.2333]], "relaxed_in": "r²SCAN+rVV10", "starting_structure": "a measured one from the Crystallography Open Database"}, "ground_state": {"method": "r²SCAN+rVV10", "program": "dft", "energy_above_hull_meV_per_atom": 144, "magnetic_order": "none"}, "notes_on_the_results": {"notes": ["Every transition is moved up by 1.32 eV, which makes the least direct gap 5.16 eV, as in HSE06. That is also its band gap, to within 0.02 eV.", "The transition across r²SCAN+rVV10's least direct gap, at the zone-boundary point k = (0.5, 0.5, −0.5), is forbidden or nearly so: its Kane energy 2|p|²/m is under 0.01 eV. The first transition at that point whose mean Kane energy is 1 eV or more lies 2.78 eV higher.", "Some polarisation reaches 1 per μm at 5.44 eV, and each has done so by 6.52 eV. But they don't all reach it at once until 7.35 eV.", "Up to 12 eV, the mean ε₂, smoothed by 0.1 eV, has peaks of 0.55 at 6.2 eV, 0.60 at 7.2 eV, 1.4 at 8.2 eV and 1.3 at 8.6 eV.", "The remaining notes are on the crystal's structure and ground state.", "Its volume ends 7% smaller and its cell's b ends 9% shorter than in the measured structure from which it began. The calculation leaves out thermal and zero-point expansion.", "Another structure of this formula, a measured one (COD 2022053) in space group C2/m, made of separate C₆H₈O₂ molecules, lies 11 meV per atom below the crystal."]}, "run_times": {"this_property": ["HSE06 single point with band energies (48 atoms, 18 k-points, bands at 6 k-points): 10 s on 16 vCPUs (AMD EPYC).", "r²SCAN+rVV10 single point with independent-particle optics (48 atoms, 48 k-points, 171 bands, k·p interpolation between the k-points): 17 s on 16 vCPUs (AMD EPYC).", "r²SCAN+rVV10 single point with independent-particle optics (48 atoms, 48 k-points, 1 k-point for the optics, 69 empty bands): 12 s on 16 vCPUs (AMD EPYC).", "Together these used 10 vCPU-minutes."]}}